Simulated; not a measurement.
{"formula": "SrBiGaS4", "space_group": "P2_1/m", "property": "refractive index and optical absorption", "method": {"name": "r²SCAN+rVV10 by independent particles, moved to HSE06's gap, without excitons, local fields, phonons or spin–orbit coupling", "program": "dft", "known_error": "In our tests on 54 crystals with direct gaps over 1.2 eV, it missed the refractive index measured below the gap by 3% on average, while Abbe numbers were about a quarter too high, and absorption near the edge was often only half the measured."}, "notes": ["If p, d or f levels of Bi form a band edge, spin–orbit coupling mixes them, which can brighten a weak or forbidden transition, though not one that parity forbids, and can shrink the spread between polarisations.", "The onsets share the error of HSE06's gap. In our tests on 56 compounds of Tl, Pb or Bi, HSE06 without spin–orbit coupling missed the measured gap by 0.5 eV on average, and was usually too wide.", "Coordinates of k are in the reciprocal axes of the conventional cell.", "The remaining notes are on the crystal's structure and ground state.", "Without spin–orbit coupling, the gap in r²SCAN+rVV10 of a compound of Pb, Bi or Po can be far wider than the real one, as it is in PbTe and Bi₂Te₃.", "With spin–orbit coupling a gap in r²SCAN+rVV10 is usually too narrow, so it needn't be nearer the real one than the gap without."], "caution": "Some of these results are doubtful; see the notes after them.", "structure": {"cell": {"a": 6.602, "b": 6.72, "c": 8.05, "beta": 107.81}, "sites": [["Sr", "2e", 0.2434, 0.25, 0.4404], ["Bi", "2e", 0.2709, 0.25, 0.9556], ["Ga", "2e", 0.7296, 0.25, 0.8096], ["S", "2e", 0.938, 0.25, 0.6359], ["S", "2e", 0.942, 0.25, 0.0891], ["S", "4f", 0.4993, 0.0079, 0.2433]], "relaxed_in": "r²SCAN+rVV10", "starting_structure": "a calculated one from the Alexandria database"}, "values": {"refractive_index_at_long_wavelengths": 2.66, "electronic_permittivity": 7.06, "refractive_index_at_589_nm": 2.91, "refractive_index_at_589_nm_by_polarisation": {"along b": 2.84, "at 32° from a": 2.92, "at 14° from c": 2.95}, "birefringence_at_long_wavelengths": 0.144, "birefringence_at_589_nm": 0.107, "abbe_number": null, "onset_of_direct_absorption_at_1_per_μm_eV": 2.62, "onset_above_band_gap_eV": 0.2, "onset_of_direct_absorption_at_10_per_μm_eV": 2.93, "direct_absorption_at_589_nm_per_μm": 0, "efficiency_of_an_ideal_solar_cell_0.5_μm_thick_by_direct_absorption_percent": 9.3}, "ground_state": {"method": "r²SCAN+rVV10", "program": "dft", "energy_above_hull_meV_per_atom": 80, "magnetic_order": "none"}, "notes_on_the_results": {"notes": ["Every transition is moved up by 0.41 eV, which makes the least direct gap 2.58 eV, as in HSE06. The band gap in HSE06 is 2.43 eV, and without phonons nothing is absorbed between the two.", "The transition across r²SCAN+rVV10's least direct gap, at a point near k = (0.02, 0.31, −0.51), is weak: its Kane energy 2|p|²/m is 0.54 eV, as a mean over polarisations. The first transition at that point whose mean Kane energy is 1 eV or more lies 0.38 eV higher.", "Some polarisation reaches 1 per μm at 2.58 eV, and at 2.87 eV all of them do, a spread of 0.29 eV. The first polarisation lies along b and the last at 4° from c, 90° apart.", "Up to 10 eV, the mean ε₂, smoothed by 0.1 eV, has a peak of 11 at 4.4 eV.", "The mean index rises by 0.2901 from 656 to 486 nm, for an Abbe number of 6.6, which doesn't count, since the crystal absorbs at or near those wavelengths.", "Sunlight (AM1.5G) offers 7.2 mA/cm² above the band gap of 2.43 eV, of which a film 500 nm thick on a mirror, with no reflection at its front, absorbs 4.8 by direct transitions. With only the radiative loss of a perfect absorber with that gap, a film's efficiency would be 9.3%.", "Spin–orbit coupling, which is left out, narrows the least direct gap by 0.43 eV, and may move the onsets by as much. A solar cell's efficiency could be far from this one."]}, "run_times": {"this_property": ["HSE06 single point with band energies (14 atoms, 24 k-points, bands at 7 k-points): 28 s on 16 vCPUs (AMD EPYC).", "r²SCAN+rVV10 single point with independent-particle optics (14 atoms, 60 k-points, 135 bands, k·p interpolation between the k-points): 75 s on 4 vCPUs (AMD EPYC).", "r²SCAN+rVV10 single point with independent-particle optics (14 atoms, 60 k-points, 1 k-point for the optics, 35 empty bands): 40 s on 4 vCPUs (AMD EPYC).", "Together these used 15 vCPU-minutes."]}}